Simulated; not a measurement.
{"formula": "Pb2Cu3O2(NO3)2(SeO3)2", "space_group": "Cmc2_1", "property": "magnetic ground state among collinear orders", "method": {"name": "r²SCAN+rVV10", "program": "dft", "known_error": "On insulators without a U in our tests, it told rightly whether a magnet has a net moment or is an antiferromagnet in 124 of 135, missed measured ordered moments by 0.4 μB on average, and gave an order to 9 of 22 that really have none. Its competing phases and elements may have used any of our builds. Put on one zero, their energies agreed within 0.13 meV per atom in nine of ten, but about one magnetic run in fifty ended in another state."}, "notes": ["The moments are spins alone, and a site's is that within a sphere whose radius is about 0.4 of its atom's shortest bond.", "A label such as Cu1 counts that element's sites, in the structure's order.", "The values with spin–orbit coupling rest on a further run, with no atom moved and the spins started along c. All the others leave it out.", "r²SCAN binds monovalent Cu in oxides too weakly against divalent Cu and the metal, by about 0.1 eV for each Cu atom in our test against measurement. So it makes Cu₂O unstable against CuO and Cu, though the real one is stable.", "Without a U, the gap in r²SCAN+rVV10 of a compound with moments on an open d shell can be several times too narrow."], "caution": "Some of these results are doubtful; see the notes after them.", "values": {"magnetic_order": "ferromagnetic", "kind_of_order_is_decided_in_this_method": false, "net_moment_μB_per_formula_unit": 3.0, "magnetisation_T": 0.1, "site_moments_μB": {"Cu1": 0.66, "Cu2": 0.64, "O1": 0.26, "O2": 0.06, "O3": 0.06, "O4": 0.27, "O9": 0.07, "O10": 0.07}, "with_spin_orbit": {"sizes_of_spin_moments_μB": {"Cu": 0.65, "O": {"from": 0.0, "to": 0.27}}, "net_spin_moment_μB_per_formula_unit": 2.99}, "without_it_on_the_same_k_points": {"sizes_of_spin_moments_μB": {"Cu": 0.65, "O": {"from": 0.0, "to": 0.27}}, "net_spin_moment_μB_per_formula_unit": 3.0}, "list_of_orders": [{"order": "parallel spins", "energy_meV_per_magnetic_atom": 0}, {"order": "spins opposed in none of the Cu2–Cu2 pairs at 2.80 Å, none of the Cu1–Cu2 pairs at 3.39 Å and all at 9.75 Å", "energy_meV_per_magnetic_atom": 0.0}, {"order": "spins opposed in none of the Cu2–Cu2 pairs at 2.80 Å, half of the Cu1–Cu2 pairs at 3.39 Å and none at 9.75 Å", "energy_meV_per_magnetic_atom": 4.1}, {"order": "spins opposed in all of the Cu2–Cu2 pairs at 2.80 Å, half of the Cu1–Cu2 pairs at 3.39 Å and half at 9.75 Å", "energy_meV_per_magnetic_atom": 12.3}]}, "structure": {"cell": {"a": 5.609, "b": 12.359, "c": 19.316}, "sites": [["Pb", "4a", 0, 0.0314, 0], ["Pb", "4a", 0, 0.2673, 0.1959], ["Cu", "4a", 0, 0.1172, 0.3484], ["Cu", "8b", 0.2499, 0.367, 0.3489], ["N", "4a", 0, 0.3559, 0.6443], ["N", "4a", 0, 0.4038, 0.0471], ["Se", "4a", 0, 0.0332, 0.7118], ["Se", "4a", 0, 0.2668, 0.4855], ["O", "4a", 0, 0.0347, 0.8762], ["O", "4a", 0, 0.0901, 0.2515], ["O", "4a", 0, 0.1438, 0.4452], ["O", "4a", 0, 0.2691, 0.322], ["O", "4a", 0, 0.2859, 0.6918], ["O", "4a", 0, 0.4669, 0.9964], ["O", "8b", 0.1939, 0.3725, 0.0727], ["O", "8b", 0.1938, 0.3897, 0.6206], ["O", "8b", 0.2373, 0.0928, 0.7517], ["O", "8b", 0.237, 0.3273, 0.4461]], "relaxed_in": "r²SCAN+rVV10", "starting_structure": "a calculated one from the Materials Project"}, "ground_state": {"method": "r²SCAN+rVV10", "program": "dft", "energy_above_hull_meV_per_atom": 21}, "notes_on_the_results": {"notes": ["By their coarse meshes of k-points, the list's energies can be several meV off.", "The magnetic order is undecided, since the lowest states are too close to rank with confidence. One of them has opposed spins and no net moment, and the values are for another.", "This is the lowest state found from 18 collinear starts. The list's distances and energies, per Cu, are from rougher runs with fewer k-points, on the structure relaxed from parallel spins. With the full k-points, and relaxed only where that promised a gain, the best other state lies within 0.1 meV per Cu of it. The list leaves out further states, from +4.1 up."]}}